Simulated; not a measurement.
{"formula": "CaMn4Al8", "space_group": "I4/mmm", "property": "plasma frequency and Fermi velocity", "method": {"name": "r²SCAN", "program": "The DFT code and BoltzTraP2 26.3.1", "known_error": "In our tests on 28 metals, its plasma frequencies missed the measured ones by 13% in the median and were mostly too high, most of all in the magnets Fe and FeSn, at 1.7 and 2.6 times the measured."}, "notes": ["BoltzTraP2 interpolated the bands from 1240 irreducible k-points. The sums over the Fermi surface are at 300 K, without spin–orbit coupling. The plasma frequency is Drude's, unscreened. All electrons are taken to have one mean free path λ, which isn't calculated. Correlations that make electrons heavier are left out.", "These are the figures of the magnetic order that is given, and can change much with that order.", "The remaining notes are on the crystal's structure and ground state.", "r²SCAN can give a metal moments that are too large, or that the real one lacks, and can choose the wrong order."], "caution": "The crystal's structure or ground state is in some doubt; see the notes after the results.", "values": {"plasma_frequency_eV": 1.66, "rms_fermi_velocity_1e5_m_per_s": 1.97, "resistivity_times_mean_free_path_1e-16_ohm_m2": 38.3, "lowest_plasma_frequency_eV": 1.6, "highest_plasma_frequency_eV": 1.69, "resistivity_times_mean_free_path_along_best_axis_1e-16_ohm_m2": 37.3, "resistivity_times_mean_free_path_along_worst_axis_1e-16_ohm_m2": 40.2}, "structure": {"cell": {"a": 8.929, "c": 5.205}, "sites": [["Ca", "2a", 0, 0, 0], ["Mn", "8f", 0.25, 0.25, 0.25], ["Al", "8i", 0.3432, 0, 0], ["Al", "8j", 0.2719, 0.5, 0]], "relaxed_in": "r²SCAN", "starting_structure": "a calculated one from the Materials Project"}, "ground_state": {"method": "r²SCAN", "program": "dft", "energy_above_hull_meV_per_atom": 16, "magnetic_order": "antiferromagnetic"}, "notes_on_the_results": {"notes": ["The plasma frequency is 1.69 eV in the ab plane and 1.60 along c, with a root mean square of 1.66.", "The resistivity times λ is 37.3 × 10⁻¹⁶ Ω m² in the ab plane and 40.2 along c, with a harmonic mean of 38.3.", "The remaining notes are on the crystal's structure and ground state.", "A non-collinear magnetic order, of which none was calculated, is likely to be lower.", "In its magnetic order, a distortion strains the crystal by up to 0.3% and shifts atoms by up to 0.05 Å, which is averaged out in the structure that is given."]}, "run_times": {"this_property": ["r²SCAN single point with band energies, 9 runs (26 atoms, 324 k-points, spin-polarised): from 3.6 min (bands at 164 k-points) to 6.5 min (bands at 413 k-points) on 16 vCPUs (AMD EPYC), summing to 49 min.", "BoltzTraP2, band interpolation and Boltzmann transport, 4 runs (26 atoms, 16 bands): from 3 s (55 irreducible k-points) to 7 s (1,240 irreducible k-points) on 4 vCPUs (AMD EPYC), summing to 18 s.", "Together these used 13 vCPU-hours."]}}